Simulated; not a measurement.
{"formula": "PdAu6Zn", "space_group": "I4/mmm", "property": "optical response and colour of a metal", "method": {"name": "r²SCAN", "program": "dft", "known_error": "In our tests on 21 metals, its reflectance near 633 nm missed the measured one by 4 percentage points in the median, but by 19 to 28 in copper, TiN and AuAl₂, and in an earlier test by 38 in VN."}, "notes": ["The spectrum is that of independent particles, without local fields or spin–orbit coupling. The free electrons' damping isn't calculated, but taken as 0.1 eV. The transitions between bands are smeared by 0.1 eV, and their lifetimes, which would smooth peaks and dips, are left out.", "A reflectance is a flat surface's at normal incidence, and the colour is that of its mirror reflection in daylight. They and ε are means over polarisations. The film is free-standing and has that mean ε, and the sunlight is AM1.5G. The sphere is far smaller than the wavelength, and a value for a range is a mean over photon energy.", "r²SCAN puts the filled d bands of Au too high, so any transitions from them begin too low, in a true metal by some tenths of an eV.", "The lowest plasmon is taken as the first energy at which ε₁ rises through zero with an ε₂ under 2, or under 5 if that zero is sharp."], "structure": {"cell": {"a": 4.01, "c": 16.669}, "sites": [["Pd", "2a", 0, 0, 0], ["Au", "4e", 0, 0, 0.2463], ["Au", "8g", 0, 0.5, 0.1185], ["Zn", "2b", 0, 0, 0.5]], "relaxed_in": "r²SCAN", "starting_structure": "a calculated one from the Alexandria database"}, "values": {"unscreened_plasma_energy_of_free_electrons_eV": 7.32, "least_unscreened_plasma_energy_over_polarisations_eV": 7.06, "polarisation_of_plasmon_and_onset": "none, as they are those of the mean ε", "lowest_plasmon_eV": null, "interband_onset_eV": null, "reflectance_percent": {"450 nm": 50, "550 nm": 57, "633 nm": 61, "650 nm": 63}, "permittivity_at_633_nm": {"ε1": -7.1, "ε2": 10}, "interband_ε2": {"0.5 eV": 59, "0.75 eV": 14, "1 eV": 6.0, "1.25 eV": 8.2, "1.5 eV": 8.0, "2 eV": 10, "3 eV": 8.5, "5 eV": 5.2}, "plasmonic_quality_−ε1/ε2_at_633_nm": 0.68, "colour_CIELAB": {"L*": 80, "a*": 1, "b*": 7, "C*": 7}, "sunlight_absorbed_by_an_opaque_piece_percent": 28, "daylight_through_a_10_nm_film_percent": 36, "width_of_hyperbolic_range_eV": 0.0, "absorption_of_a_small_sphere_in_water_um2_per_um3": {"400 to 700 nm": 26, "700 to 1350 nm": 3.9}, "mean_interband_ε2_from_800_to_2500_nm": 14}, "ground_state": {"method": "r²SCAN", "program": "dft", "energy_above_hull_meV_per_atom": 24, "magnetic_order": "none"}, "notes_on_the_results": {"notes": ["The free electrons' plasma energy is 7.32 eV (7.5 across c and 7.1 along c). The mean ε₁ first rises through zero at 5.62 eV, but with an ε₂ of 4.6 that is too damped to count as a plasmon. With such a loss a zero counts only if its width is under a fifth of its energy, and this one's width is more than that energy. The mean ε has no plasmon up to 24 eV.", "Up to 8 eV, the mean ε₂ of the transitions between bands has a local peak of 11 at 2.2 eV. It is already over 1 at 0.3 eV, the lowest energy that is looked at, so no onset is given.", "At 633 nm, by axis, ε is −8.5 + 9.7i across c and −4.3 + 12i along c. Depending on the polarisation, it reflects 65% across c and 54% along c, a contrast of 11 points.", "The absorption of a small sphere of it in water has no strong, clear peak between 0.5 and 5 eV, but rises to 75 μm² per μm³ by 5 eV. The sphere's plasmon needs ε₁ near −3.5 and a small ε₂.", "From 5.40 eV to 5.65 eV, ε₁ is negative for one polarisation and positive for another. But to count as hyperbolic it has to be larger in size than ε₂ in both, and no such range is 0.05 eV wide. Within that stretch it comes nearest at 5.52 eV, where ε is −0.14 + 4.8i across c and 0.08 + 4.8i along c."]}, "run_times": {"this_property": ["r²SCAN single point with independent-particle optics (8 atoms, 512 k-points, 122 bands, k·p interpolation between the k-points): 1.8 min on 4 vCPUs (AMD EPYC)."]}}